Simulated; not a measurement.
{"formula": "Sr(BF4)(PF6)", "space_group": "P-62m", "property": "refractive index and optical absorption", "method": {"name": "r²SCAN by independent particles, moved to HSE06's gap, without excitons, local fields, phonons or spin–orbit coupling", "program": "dft", "known_error": "In our tests on 54 crystals with direct gaps over 1.2 eV, it missed the refractive index measured below the gap by 3% on average, while Abbe numbers were about a quarter too high, and absorption near the edge was often only half the measured."}, "notes": ["The onsets rest on HSE06's gap, which is too narrow in such halides, and leave out excitons, which lower a real edge and so take back part of that error. In our tests on five, that gap lay from 1.5 eV under the measured edge of absorption to 0.3 above it.", "The remaining notes are on the crystal's structure and ground state.", "The gap of a halide in r²SCAN is typically 25 to 35% too narrow, by our tests."], "values": {"refractive_index_at_long_wavelengths": 1.36, "electronic_permittivity": 1.86, "refractive_index_at_589_nm": 1.37, "birefringence_at_long_wavelengths": 0.001, "birefringence_at_589_nm": 0.001, "abbe_number": 150, "onset_of_direct_absorption_at_1_per_μm_eV": 11.0, "onset_above_band_gap_eV": 0.88, "onset_of_direct_absorption_at_10_per_μm_eV": 11.57, "direct_absorption_at_589_nm_per_μm": 0, "efficiency_of_an_ideal_solar_cell_0.5_μm_thick_by_direct_absorption_percent": 0.0}, "structure": {"cell": {"a": 10.005, "c": 5.909}, "sites": [["Sr", "1a", 0, 0, 0], ["Sr", "2d", "1/3", "2/3", 0.5], ["B", "3g", 0.2485, 0, 0.5], ["P", "3f", 0.5589, 0, 0], ["F", "3f", 0.4006, 0, 0], ["F", "3f", 0.7199, 0, 0], ["F", "6i", 0.1685, 0, 0.3064], ["F", "6k", 0.1312, 0.3955, 0.5], ["F", "12l", 0.1329, 0.6268, 0.1942]], "relaxed_in": "r²SCAN", "starting_structure": "a guess, made by putting other elements into another crystal's structure, and relaxing or resizing it with learned potentials"}, "ground_state": {"method": "r²SCAN", "program": "dft", "energy_above_hull_meV_per_atom": 0, "magnetic_order": "none"}, "notes_on_the_results": {"notes": ["Every transition is moved up by 1.47 eV, which makes the least direct gap 10.11 eV, as in HSE06. That is also its band gap.", "The transition across r²SCAN's least direct gap, at Γ, is forbidden or nearly so: its Kane energy 2|p|²/m is under 0.01 eV. The first transition at that point whose mean Kane energy is 1 eV or more lies 0.85 eV higher.", "Direct absorption that is under 1 per μm, but can still matter in a thick piece, begins at the least direct gap of 10.11 eV.", "Some polarisation reaches 1 per μm at 10.96 eV, and at 11.05 eV all of them do, a spread of 0.09 eV. By axis, it is first reached at 11.05 eV across c and 10.96 eV along c.", "Up to 17 eV, the mean ε₂, smoothed by 0.1 eV, has peaks of 0.93 at 12.3 eV, 1.2 at 14.1 eV and 1.3 at 16.1 eV."]}, "run_times": {"this_property": ["HSE06 single point with band energies (39 atoms, 16 k-points, bands at 3 k-points): 84 s on 16 vCPUs (AMD EPYC).", "r²SCAN single point with independent-particle optics, 2 runs (39 atoms, 45 k-points): 67 s (1 k-point for the optics, 113 empty bands) and 29 min (158 empty bands, k·p interpolation between the k-points) on 4 vCPUs (AMD EPYC).", "Together these used 2.4 vCPU-hours."]}}